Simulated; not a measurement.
{"formula": "KHgIn3", "space_group": "I4mm", "property": "relaxed structure and formation energy", "method": {"name": "r²SCAN", "program": "our DFT code", "known_error": "On alloys and other crystals with few anions or none in our tests, it missed measured formation enthalpies by 0.05 eV per atom and volumes by 1.5% on average. Its competing phases and elements may have used any of our builds. Put on one zero, their energies agreed within 0.13 meV per atom in nine of ten, but about one magnetic run in fifty ended in another state."}, "notes": ["A learned potential took the relaxation's first steps, and DFT finished it. No distortion of lower symmetry was looked for, except any that an order of spins or orbitals brings, so the crystal may be unstable against one.", "The values with spin–orbit coupling rest on a further run, with no atom moved. All the others leave it out. In our tests on six compounds, our DFT code and VASP differed by 0.01 eV per atom on average in the coupling's effect on the formation energy.", "The hull is built from a list of measured and predicted phases of these elements, in the same method. Most of those were relaxed by a learned potential and then loosely by DFT, which in a few left the potential's cell as it was.", "The states at the Fermi level are averaged over about 0.1 eV.", "A label such as In1 counts that element's sites, in the structure's order.", "Our list of phases has no other structure of this formula, so none was compared."], "values": {"formation_energy_eV_per_atom": -0.229, "energy_above_hull_meV_per_atom": 15, "cohesive_energy_eV_per_atom": 1.93, "band_gap_eV": 0.0, "states_at_fermi_level_per_eV_per_atom": 0.43, "unenhanced_sommerfeld_coefficient_mJ_per_K2_per_mol_of_atoms": 1.01, "density_g_per_cm3": 6.64, "volume_Å3_per_atom": 29.24, "magnetic_order": "none", "formation_energy_with_spin_orbit_eV_per_atom": -0.252, "band_gap_with_spin_orbit_eV": 0.0, "states_at_fermi_level_with_spin_orbit_per_eV_per_atom": 0.42, "dimensions_of_bonding": 3, "is_polar": true, "nearest_neighbours_Å": {"Hg–In": 2.81, "K–Hg": 3.63}, "neighbours": {"K": "4 Hg at 3.63 Å and 12 In (4 at 3.69, 4 at 3.92 and 4 at 4.07 Å)", "Hg": "5 In (1 at 2.81 and 4 at 2.98 Å) and 4 K at 3.63 Å", "In1": "1 Hg at 2.81 Å, 4 In at 3.00 Å and 4 K at 3.69 Å", "In2": "2 Hg at 2.98 Å, 6 In (2 at 3.00 and 4 at 3.37 Å) and 4 K (2 at 3.92 and 2 at 4.07 Å) [distorted cuboctahedron]"}, "lowest_mixture_of_other_formulas": [{"formula": "KIn4", "space_group": "I4/mmm", "share_of_atoms": 0.75, "formation_energy_eV_per_atom": -0.25, "structure_is_from": "the Materials Project"}, {"formula": "K2Hg7", "space_group": "P-3m1", "share_of_atoms": 0.18, "formation_energy_eV_per_atom": -0.248, "structure_is_from": "the Materials Project"}, {"formula": "KHg6", "space_group": "Pnma", "share_of_atoms": 0.07, "formation_energy_eV_per_atom": -0.175, "structure_is_from": "the Materials Project"}], "energy_above_that_mixture_meV_per_atom": 15}, "structure": {"cell": {"a": 4.773, "c": 12.835}, "sites": [["K", "2a", 0, 0, 0], ["Hg", "2a", 0, 0, 0.3969], ["In", "2a", 0, 0, 0.6159], ["In", "4b", 0, 0.5, 0.2573]], "relaxed_in": "r²SCAN", "before_relaxation": {"source": "a calculated one from the Alexandria database", "space_group": "I4mm", "cell": {"a": 4.856, "c": 12.994}, "sites": [["K", "2a", 0, 0, 0], ["Hg", "2a", 0, 0, 0.3965], ["In", "2a", 0, 0, 0.6166], ["In", "4b", 0, 0.5, 0.257]]}}, "notes_on_the_results": {"notes": ["The formation energy is relative to bcc K, solid Hg and tetragonal In.", "The relaxed crystal is itself among the listed phases, one from Alexandria.", "No moments survive from a start with parallel spins."]}, "run_times": {"relaxation_and_ground_state": ["The learned potential PET-MAD, first guess at the structure, which DFT may not use (5 atoms): 11 s on 4 vCPUs (AMD EPYC).", "Our DFT code, r²SCAN single point, 4 runs (5 atoms): from 11 s (243 k-points, light settings) to 19 s (800 k-points) on 4 vCPUs (Intel Xeon), summing to 59 s.", "Our DFT code, r²SCAN relaxation (5 atoms, 256 k-points, 5 steps): 19 s on 4 vCPUs (Intel Xeon).", "Our DFT code, r²SCAN single point with band energies (5 atoms, 288 k-points, bands at 153 k-points): 20 s on 4 vCPUs (Intel Xeon).", "Our DFT code, r²SCAN single point with density of states (5 atoms, 147 k-points, 1,176-point k-mesh for the density of states): 19 s on 4 vCPUs (Intel Xeon).", "Our DFT code, r²SCAN+SOC single point with density of states (5 atoms, 147 k-points, 1,176-point k-mesh for the density of states): 22 s on 16 vCPUs (Intel Xeon).", "Together these used 14 vCPU-minutes."]}}